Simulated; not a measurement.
{"material": "A free film of β (C2/m) Ga2O3 with (010) faces, 10 layers of cations thick, at its crystal's own lattice, with 7 × (H2O taken up) on each face of the cell", "series": ["A free film of β (C2/m) Ga2O3 with (010) faces, 10 layers of cations thick, at its crystal's own lattice, with both faces ended alike. What changes is the ending.", "A free film of β (C2/m) Ga2O3 with (010) faces, 10 layers of cations thick, at its crystal's own lattice, with n × (H2O taken up) on each face of the cell. What changes is the number n."], "method": "Plane-wave PAW DFT in VASP 6.6.1, with static nuclei and a 600 eV cutoff, on a neutral periodic film of Ga40O74H28 with 14 Å of vacuum and a dipole correction. It was cut from the crystal's r²SCAN+rVV10 structure (indexed on a cell of 12.246, 3.042 and 5.813 Å at 90.0°, 103.8° and 90.0°), with a face of 5.813 × 12.242 Å at 76.3°. Energies are on a 3×1 k-mesh that is shifted off Γ. There is no vibrational energy, substrate or electrode. The learned potential PET-MAD, with an electrostatic term of ours, relaxed 2663 arrangements of a face on 4 cuts of the crystal, with the inside held, and then 112 whole films. With its steps, r²SCAN+rVV10 relaxed 9 structures, and this is the lowest that keeps the phase. The others ended +0.09, +0.17, +0.21, +0.27, +0.44, +0.46, +0.59 and +0.59 eV from it. No larger cell was searched, and no other phase unless the film fell into it. Every atom was free, with no symmetry. The other functionals' values are single points on that structure and on its crystal's. By our own marks, a film keeps its phase if at most a twentieth of its middle layers' bonds break, as few are new, and as vectors they lie within 0.35 Å of the crystal's on average. A bond that moves by over 1.2 Å counts as broken.", "known_errors": ["r²SCAN+rVV10's adsorption energies of water, with no vibrations, against 10 heats measured on oxides' powders: 39% off on average (our mark is 25%), and 10 are too large in size; the changes between them are 59% off (mark 50%), and 26 of 33 go the right way. This missed our marks.", "r²SCAN+rVV10's adsorption energies of water and ammonia, with no vibrations, against 6 from thermal desorption off single faces of TiO2 and MgO: 24% off on average (our mark is 25%), and 5 are too large in size; the changes between them are 40% off (mark 50%), and 6 of 6 go the right way. This met our marks.", "r²SCAN+rVV10's surface energies with water, against 7 measured on powders: 62% off on average (our mark is 25%), and 0 are too large in size; the changes between them are 92% off (mark 50%), and 13 of 17 go the right way. This missed our marks.", "The crystals' ionisation energies in HSE06, one-shot or self-consistent, against 9 from photoemission on oxides and GaN: 7% off on average (our mark is 10%), and 3 are too large in size; the changes between them are 71% off (mark 50%), and 24 of 27 go the right way. This missed our marks.", "A search with twice the effort, from another seed, found a lower form, by over 0.02 J/m², in 3 of 34 films with an ending or moved ions that keep their phase. The largest gain was 0.09 J/m², or 8% of their mean surface energy.", "The records give the forms so found, but a film with no such start may have missed as much.", "With hydrogen on the faces, the levels depend on which of several nearly tied arrangements is lowest. In 33 of our first 94 watered films with several forms, those within 0.1 eV of each other differed by over 0.5 eV in the vacuum's step, and by up to 1.9 eV, or 30% of an ionisation energy.", "In PBEsol, Quantum ESPRESSO's energies for each area differ from VASP's by 1.1% on average, in 82 of our bare films.", "On average over the 11 of our bare Ga2O3 films that had both, one-shot HSE06 differs from self-consistent HSE06 by 0.3% in the energy for each area, +0.09 eV (+1.2%) in the ionisation energy and +0.02 eV (+0.5%) in the gap."], "doubts": ["It was cut through a plane of cations, which left at least one face grooved or stepped, with its outer plane only partly filled. Its layers here are equal groups of cations in order of their heights as cut, and one may span two planes.", "Some of these results are doubtful; see the notes after them."], "thickness_at_the_crystal's_density_nm": 1.52, "r²SCAN+rVV10_phase": "Of the 120 bonds that its middle has as cut, it has broken 0, and it has made 0 new. As vectors they lie 0.01 Å from the crystal's. The coordination there is 4.9. So it keeps its phase.", "energies": {"about": "The film's energy over that of its crystal and the gases, for the area of its two faces, so it's their mean. The cell takes up 14 H2O, as free molecules at 0 K.", "surface_energy_J_per_m2": {"r²SCAN+rVV10": -0.559, "r²SCAN": -0.552, "PBEsol": -0.633, "LDA": -1.065}, "the_compound's_usual_phase": "β (C2/m)", "the_film's_energy_over_that_phase's_crystal_and_the_gases_meV_per_cation": {"r²SCAN+rVV10": -120.5, "r²SCAN": -119.2, "PBEsol": -136.5, "LDA": -229.9}, "coverage": "10.12 × (H2O taken up) per nm²", "energy_of_the_change_from_the_bare_film_eV": {"for": "each (H2O taken up)", "r²SCAN+rVV10": -1.442, "r²SCAN": -1.282, "PBEsol": -1.229, "LDA": -1.654, "methods_agree_on_the_sign": "yes"}}, "r²SCAN+rVV10_stress": {"about": "The film's stress beyond its crystal's, as the mean of its two faces. It's positive where a face would shrink, and x is along the cell's first axis.", "surface_stress_N_per_m": {"xx": -0.42, "yy": -1.17, "xy": 0.03}}, "levels_eV": {"the_top's_vacuum_over_the_bottom's": {"r²SCAN+rVV10": 0.0, "r²SCAN": 0.0, "PBEsol": 0.0, "LDA": 0.0}}, "r²SCAN+rVV10_structure": {"about": "Coordinations are Hoppe's effective ones, with their weighted bond lengths. An anion's charge is Bader's, with its hydrogens'. A face's anions are those down to 1.2 Å under its outer layer of cations.", "space_group_within_0.05_A": "P-1", "its_cut_leaves_two_like_faces": true, "the_crystal": {"coordination": 4.9, "bond_A": 1.931, "bader_charge_e": 1.95, "anions": ["4 O on 3 cations at 1.89 Å, -1.30 e", "2 O on 4 cations at 2.01 Å, -1.30 e"]}, "layers_of_cations_from_the_top": {"coordination": [4.9, 4.9, 4.9, 4.9, 4.9, 4.9, 4.9, 4.9, 4.9, 4.9], "bond_A": [1.927, 1.924, 1.931, 1.929, 1.931, 1.931, 1.929, 1.931, 1.924, 1.927], "bader_charge_e": [1.96, 1.96, 1.96, 1.95, 1.95, 1.95, 1.95, 1.96, 1.96, 1.96]}, "each_face's_anions_and_any_foreign_ones_inside": {"top": ["3 O on 3 cations at 1.89 Å, -1.30 e", "1 O on 4 cations at 2.01 Å, -1.31 e", "4 OH on 1 cation at 1.88 Å, -0.67 e", "6 OH on 2 cations at 1.95 Å, -0.65 e", "1 OH2 on 0 cations, -0.01 e", "1 OH2 on 1 cation at 2.06 Å, +0.01 e"], "bottom": ["3 O on 3 cations at 1.89 Å, -1.30 e", "1 O on 4 cations at 2.01 Å, -1.31 e", "4 OH on 1 cation at 1.88 Å, -0.67 e", "6 OH on 2 cations at 1.95 Å, -0.65 e", "1 OH2 on 0 cations, -0.01 e", "1 OH2 on 1 cation at 2.06 Å, +0.01 e"]}, "cell_A": [[5.813, 0.0, 0.0], [2.898, 11.894, 0.0], [0.0, 0.0, 33.6]], "fractional_positions": {"H": "0.5046 0.6492 0.7912; 0.8135 0.9791 0.7876; 0.3458 0.9941 0.7814; 0.0483 0.6345 0.7728; 0.1688 0.9345 0.7597; 0.9881 0.7533 0.7523; 0.0496 0.1243 0.7478; 0.3508 0.5360 0.7453; 0.6280 0.8710 0.7444; 0.9787 0.4888 0.7336; 0.4020 0.2498 0.7224; 0.2264 0.8040 0.7181; 0.4465 0.3943 0.7020; 0.3640 0.9594 0.7006; 0.6367 0.0406 0.2994; 0.5540 0.6058 0.2980; 0.7743 0.1961 0.2820; 0.5989 0.7502 0.2776; 0.0217 0.5112 0.2664; 0.3726 0.1290 0.2556; 0.6497 0.4641 0.2547; 0.9509 0.8758 0.2522; 0.0125 0.2467 0.2477; 0.8316 0.0655 0.2403; 0.9521 0.3655 0.2272; 0.6546 0.0059 0.2186; 0.1870 0.0210 0.2124; 0.4960 0.3509 0.2088", "O": "0.1786 0.9987 0.7765; 0.6724 0.9959 0.7715; 0.9122 0.6940 0.7662; 0.4361 0.6518 0.7651; 0.9376 0.1622 0.7272; 0.8088 0.4995 0.7268; 0.2651 0.4977 0.7264; 0.0634 0.8360 0.7255; 0.3994 0.1712 0.7230; 0.5928 0.8324 0.7204; 0.5572 0.3459 0.6827; 0.4525 0.6637 0.6812; 0.7391 0.0028 0.6808; 0.2566 0.9998 0.6803; 0.8955 0.6743 0.6803; 0.1079 0.3241 0.6772; 0.2405 0.5051 0.6365; 0.9462 0.1624 0.6361; 0.7597 0.4984 0.6353; 0.0585 0.8345 0.6353; 0.6130 0.8271 0.6351; 0.3938 0.1742 0.6351; 0.5534 0.3359 0.5913; 0.2604 0.9963 0.5906; 0.4440 0.6664 0.5904; 0.7417 0.0029 0.5902; 0.8906 0.6733 0.5901; 0.1084 0.3272 0.5898; 0.2412 0.5039 0.5455; 0.9435 0.1656 0.5454; 0.3896 0.1731 0.5453; 0.7582 0.4968 0.5451; 0.6113 0.8270 0.5450; 0.0578 0.8342 0.5450; 0.5569 0.3343 0.5003; 0.2593 0.9968 0.5001; 0.1109 0.3272 0.5001; 0.8896 0.6728 0.4999; 0.7413 0.0033 0.4999; 0.4437 0.6657 0.4997; 0.9428 0.1659 0.4550; 0.3893 0.1731 0.4550; 0.2423 0.5033 0.4549; 0.6109 0.8269 0.4547; 0.0570 0.8345 0.4546; 0.7593 0.4962 0.4545; 0.8922 0.6729 0.4102; 0.1100 0.3268 0.4099; 0.2589 0.9972 0.4098; 0.5566 0.3337 0.4096; 0.7402 0.0038 0.4094; 0.4472 0.6642 0.4087; 0.6068 0.8258 0.3649; 0.3877 0.1730 0.3649; 0.9422 0.1655 0.3647; 0.2409 0.5016 0.3647; 0.0544 0.8377 0.3639; 0.7601 0.4949 0.3635; 0.8926 0.6760 0.3228; 0.1051 0.3257 0.3197; 0.7441 0.0002 0.3197; 0.2616 0.9972 0.3192; 0.5481 0.3364 0.3187; 0.4433 0.6542 0.3173; 0.4079 0.1677 0.2795; 0.6012 0.8289 0.2770; 0.9373 0.1640 0.2745; 0.7354 0.5023 0.2736; 0.1917 0.5005 0.2732; 0.0629 0.8378 0.2728; 0.5644 0.3483 0.2349; 0.0883 0.3060 0.2338; 0.3281 0.0041 0.2285; 0.8218 0.0013 0.2235", "Ga": "0.7051 0.0806 0.7281; 0.6624 0.6656 0.7266; 0.2089 0.5923 0.6820; 0.8125 0.4134 0.6811; 0.8501 0.8419 0.6809; 0.1571 0.1640 0.6807; 0.3353 0.3426 0.6358; 0.2989 0.9073 0.6356; 0.7050 0.0895 0.6355; 0.6589 0.6598 0.6353; 0.2055 0.5912 0.5908; 0.1563 0.1589 0.5905; 0.7938 0.4098 0.5904; 0.8457 0.8408 0.5901; 0.3442 0.3413 0.5454; 0.2964 0.9094 0.5453; 0.7044 0.0908 0.5451; 0.6553 0.6592 0.5450; 0.1553 0.1593 0.5002; 0.2046 0.5907 0.5002; 0.7959 0.4094 0.4998; 0.8453 0.8407 0.4998; 0.3452 0.3409 0.4550; 0.2962 0.9093 0.4549; 0.7041 0.0907 0.4547; 0.6564 0.6588 0.4546; 0.1548 0.1593 0.4099; 0.2068 0.5902 0.4096; 0.8443 0.8411 0.4095; 0.7951 0.4089 0.4091; 0.3417 0.3402 0.3646; 0.2957 0.9105 0.3645; 0.7017 0.0928 0.3644; 0.6652 0.6575 0.3642; 0.8436 0.8361 0.3193; 0.1506 0.1581 0.3191; 0.1880 0.5866 0.3189; 0.7917 0.4077 0.3180; 0.3380 0.3344 0.2734; 0.2955 0.9194 0.2719"}}, "notes_on_the_results": {"doubts": ["The bare film that its change counts from lies on another cut of the crystal, so that change includes rearranging the film from one cut to the other.", "Some of its molecules are on no cation, and can turn at little cost, so its levels and the vacuum's step are those of just one of many nearly tied arrangements."]}, "run_times": ["a crystal's r²SCAN+rVV10 relaxation in VASP, with steps from PET-MAD (10 atoms): 616 s on 16 vCPUs (AMD EPYC).", "a search of the faces with the learned potential PET-MAD, 12 runs (100 to 142 atoms): 266 to 2,521 s each on 16 vCPUs (AMD EPYC, Intel Xeon).", "a film's r²SCAN+rVV10 relaxation in VASP, with steps from PET-MAD, 21 runs (100 to 142 atoms): 1,239 to 4,144 s each on 32 vCPUs (AMD EPYC, Intel Xeon).", "relaxations with the learned potential PET-MAD, 6 runs (100 to 142 atoms): 37 to 110 s each on 8 vCPUs (AMD EPYC, Intel Xeon).", "a film's single points in VASP, in r²SCAN+rVV10, r²SCAN, PBEsol and the LDA, with Bader's charges by critic2, 2 runs (100 to 142 atoms): 3,242 to 7,457 s each on 32 vCPUs (AMD EPYC).", "a crystal's single points in VASP, in r²SCAN+rVV10, r²SCAN, PBEsol and the LDA, with Bader's charges by critic2 (10 atoms): 716 s on 8 vCPUs (AMD EPYC).", "a crystal's single points in VASP, in r²SCAN+rVV10, r²SCAN, PBEsol and the LDA, with Bader's charges by critic2 (10 atoms): 281 s on 16 vCPUs (Intel Xeon).", "a molecule's r²SCAN+rVV10 relaxation in VASP, and its single points in the other functionals (3 atoms): 457 s on 16 vCPUs (AMD EPYC).", "a crystal's one-shot HSE06 single point in VASP, after one in r²SCAN+rVV10, 2 runs (10 atoms): 464 to 1,780 s each on 16 vCPUs (AMD EPYC)."]}